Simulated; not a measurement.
{"material": "Rh(111) on PdCoO₂(01−12) (delafossite structure)", "family": "metal films on metallic oxides", "design": {"metal": "Rh(111)", "substrate": "PdCoO2(01-12)"}, "interface": "Rh(111) on PdCoO₂(01−12) (delafossite structure)", "metal_structure": "fcc", "model": "A clean film on a clean face, at 0 K. It is strained to a common cell with at least six of its atoms to a layer, and never to a smaller one or a multiple of that, even where the two lattices match, so it usually meets the face at many different sites. The work of adhesion is the work to part them, or twice the metal's surface energy if that is less. The contact angle follows from it by the Young–Dupré equation.", "method": "r²SCAN+rVV10 with PAW at 450 eV, in the DFT code. The learned potential PET-MAD searched for the face's reconstruction and the film's placing, and DFT relaxed the lowest that it found, with the ceramic's lower half held and the film's outer layers rigid. There is no dipole correction. Each material's crystal and surface energy, and an insulator's band edges, were calculated once beforehand, and aren't among this design's timed runs.", "check_against_measurements": {"summary": "No measurement of wetting was found for these crystals, so the values are unchecked. On insulating oxides and halides, the same method's changes were 0.73 J/m² off, against 0.84 for predicting none.", "properties": {}}, "known_limit": "The work to part is the strained film's, while the metal's surface energy is the unstrained one. The contact angle, the cap on the work of adhesion and any interface energy therefore mix the two, and may be biased where the strain changes the film's area by over 5%, as it does in this cell. The size of that bias wasn't calculated. There is no Hubbard U, and no spin unless the metal is a magnet, so the oxide's metal ions at the cut face may be poorly described.", "work_of_adhesion_J_per_m2": 2.49, "work_to_part_J_per_m2": 2.49, "work_to_part_before_sides_relax_J_per_m2": 2.74, "work_to_part_by_PET_MAD_J_per_m2": 1.97, "contact_angle_degrees": 94, "metal_surface_energy_J_per_m2": 2.67, "ceramic_surface_energy_mean_of_both_faces_J_per_m2": 1.72, "first_layer_above_highest_ceramic_atom_angstrom": 1.92, "first_layer_to_nearest_ceramic_atom": {"Rh–O": {"least_angstrom": 2.04, "mean_angstrom": 2.65}, "Rh–Co": {"least_angstrom": 2.47, "mean_angstrom": 3.09}, "Rh–Pd": {"least_angstrom": 2.6, "mean_angstrom": 3.12}}, "in_the_top_angstrom_of_a_cell_of_the_bare_face": "2 O, 1 Co and 1 Pd", "area_angstrom2": 69.0, "film_principal_strains": [-0.0265, -0.0501], "angle_as_laid_between_film_shortest_in_plane_bond_and_face_shortest_repeat_degrees": 23.5, "k_mesh": [4, 3, 1], "crystals": ["PdCoO₂ is indexed in R-3m, with a = 2.814 Å, c = 17.721 Å, as DFT relaxed it. It started from the Materials Project's entry mp-18919, which PET-MAD relaxed first."], "structure_relaxed_by_PET_MAD": {"cell_angstrom": [[2.814, 6.126, 0.0], [-8.441, 6.126, 0.0], [0.0, 0.0, 27.703]], "elements": ["O", "O", "O", "O", "Co", "Co", "Co", "Co", "Pd", "Pd", "Pd", "Pd", "O", "O", "O", "O", "O", "O", "O", "O", "Co", "Co", "Co", "Co", "Pd", "Pd", "Pd", "Pd", "O", "O", "O", "O", "O", "O", "O", "O", "Co", "Co", "Co", "Co", "Pd", "Pd", "Pd", "Pd", "O", "O", "O", "O", "O", "O", "O", "O", "Co", "Co", "Co", "Co", "Pd", "Pd", "Pd", "Pd", "O", "O", "O", "O", "Rh", "Rh", "Rh", "Rh", "Rh", "Rh", "Rh", "Rh", "Rh", "Rh", "Rh", "Rh", "Rh", "Rh", "Rh", "Rh", "Rh", "Rh", "Rh", "Rh", "Rh", "Rh", "Rh", "Rh", "Rh", "Rh", "Rh", "Rh", "Rh", "Rh", "Rh", "Rh", "Rh", "Rh", "Rh", "Rh", "Rh", "Rh", "Rh", "Rh", "Rh", "Rh", "Rh", "Rh", "Rh", "Rh", "Rh", "Rh"], "positions_angstrom": [[-5.628, 9.313, 5.5], [-2.814, 9.313, 5.5], [-0.0, 3.186, 5.5], [-2.814, 3.186, 5.5], [-4.221, 10.366, 6.032], [-4.221, 4.24, 6.032], [1.406, 4.24, 6.032], [-1.407, 4.24, 6.032], [-5.628, 7.431, 6.061], [-2.814, 7.431, 6.061], [-0.001, 1.305, 6.061], [-0.001, 7.431, 6.061], [-5.628, 11.585, 6.496], [-5.628, 5.458, 6.496], [-0.0, 5.458, 6.496], [-2.814, 5.458, 6.496], [-4.221, 9.984, 7.834], [-4.221, 3.857, 7.834], [1.407, 3.857, 7.834], [-1.407, 3.857, 7.834], [-5.628, 11.128, 8.335], [-5.628, 5.002, 8.335], [-0.0, 5.002, 8.335], [-2.814, 5.002, 8.335], [-4.221, 8.062, 8.358], [-1.407, 8.062, 8.358], [-7.035, 8.062, 8.358], [-1.407, 1.936, 8.358], [-4.221, 6.143, 8.875], [-1.407, 6.143, 8.875], [-7.034, 6.143, 8.875], [1.407, 6.143, 8.875], [-5.619, 10.656, 10.175], [-5.623, 4.534, 10.182], [-0.003, 4.521, 10.169], [-2.823, 4.525, 10.177], [-7.026, 5.671, 10.717], [-4.225, 5.676, 10.726], [1.407, 5.655, 10.702], [-1.414, 5.652, 10.709], [-5.62, 8.731, 10.699], [-2.812, 8.733, 10.715], [-0.002, 2.595, 10.694], [-2.821, 2.598, 10.702], [-5.627, 6.822, 11.25], [-2.808, 6.803, 11.257], [-0.002, 0.674, 11.233], [-0.007, 6.787, 11.233], [-7.011, 5.203, 12.57], [-4.23, 5.233, 12.585], [1.405, 5.157, 12.528], [-1.416, 5.166, 12.552], [-5.633, 6.361, 13.157], [-2.787, 6.346, 13.109], [-0.009, 0.172, 13.08], [-0.005, 6.305, 13.069], [-4.221, 9.403, 13.096], [-4.216, 3.308, 13.052], [1.396, 3.244, 13.044], [-1.42, 3.23, 13.06], [-4.173, 7.46, 13.62], [-1.356, 7.499, 13.553], [-7.102, 7.46, 13.619], [-1.434, 1.267, 13.541], [-1.061, 8.103, 15.514], [1.548, 11.671, 15.537], [1.312, 9.16, 15.668], [-3.14, 9.669, 15.563], [-0.641, 13.219, 15.519], [-0.786, 10.66, 15.504], [-5.258, 11.171, 15.334], [-2.689, 14.806, 15.676], [-2.915, 12.163, 15.633], [-7.346, 12.745, 15.408], [-4.81, 16.296, 15.544], [-4.965, 13.722, 15.592], [-0.185, 9.311, 17.78], [-0.401, 6.769, 17.76], [2.168, 10.356, 17.82], [-2.28, 10.843, 17.816], [-2.519, 8.293, 17.787], [0.053, 11.88, 17.743], [-4.404, 12.375, 17.818], [-4.626, 9.844, 17.806], [-2.053, 13.405, 17.83], [-6.488, 13.911, 17.792], [-6.737, 11.381, 17.698], [-4.16, 14.951, 17.819], [0.692, 10.525, 20.016], [0.457, 7.972, 20.016], [0.223, 5.42, 20.016], [-1.419, 12.056, 20.016], [-1.653, 9.504, 20.016], [-1.888, 6.951, 20.016], [-3.529, 13.588, 20.016], [-3.763, 11.036, 20.016], [-3.998, 8.483, 20.016], [-5.639, 15.12, 20.016], [-5.874, 12.567, 20.016], [-6.108, 10.014, 20.016], [-1.028, 8.142, 22.203], [1.551, 11.716, 22.203], [1.317, 9.164, 22.203], [-3.138, 9.674, 22.203], [-0.559, 13.248, 22.203], [-0.793, 10.695, 22.203], [-5.248, 11.206, 22.203], [-2.669, 14.779, 22.203], [-2.904, 12.227, 22.203], [-7.359, 12.737, 22.203], [-4.78, 16.311, 22.203], [-5.014, 13.758, 22.203]]}, "structure_relaxed_by_DFT": {"cell_angstrom": [[2.814, 6.126, 0.0], [-8.441, 6.126, 0.0], [0.0, 0.0, 27.703]], "elements": ["O", "O", "O", "O", "Co", "Co", "Co", "Co", "Pd", "Pd", "Pd", "Pd", "O", "O", "O", "O", "O", "O", "O", "O", "Co", "Co", "Co", "Co", "Pd", "Pd", "Pd", "Pd", "O", "O", "O", "O", "O", "O", "O", "O", "Co", "Co", "Co", "Co", "Pd", "Pd", "Pd", "Pd", "O", "O", "O", "O", "O", "O", "O", "O", "Co", "Co", "Co", "Co", "Pd", "Pd", "Pd", "Pd", "O", "O", "O", "O", "Rh", "Rh", "Rh", "Rh", "Rh", "Rh", "Rh", "Rh", "Rh", "Rh", "Rh", "Rh", "Rh", "Rh", "Rh", "Rh", "Rh", "Rh", "Rh", "Rh", "Rh", "Rh", "Rh", "Rh", "Rh", "Rh", "Rh", "Rh", "Rh", "Rh", "Rh", "Rh", "Rh", "Rh", "Rh", "Rh", "Rh", "Rh", "Rh", "Rh", "Rh", "Rh", "Rh", "Rh", "Rh", "Rh", "Rh", "Rh"], "positions_angstrom": [[-5.628, 9.313, 5.5], [-2.814, 9.313, 5.5], [-0.0, 3.186, 5.5], [-2.814, 3.186, 5.5], [-4.221, 10.366, 6.032], [-4.221, 4.24, 6.032], [1.406, 4.24, 6.032], [-1.407, 4.24, 6.032], [-5.628, 7.431, 6.061], [-2.814, 7.431, 6.061], [-0.001, 1.305, 6.061], [-0.001, 7.431, 6.061], [-5.628, 11.585, 6.496], [-5.628, 5.458, 6.496], [-0.0, 5.458, 6.496], [-2.814, 5.458, 6.496], [-4.221, 9.984, 7.834], [-4.221, 3.857, 7.834], [1.407, 3.857, 7.834], [-1.407, 3.857, 7.834], [-5.628, 11.128, 8.335], [-5.628, 5.002, 8.335], [-0.0, 5.002, 8.335], [-2.814, 5.002, 8.335], [-4.221, 8.062, 8.358], [-1.407, 8.062, 8.358], [-7.035, 8.062, 8.358], [-1.407, 1.936, 8.358], [-4.221, 6.143, 8.875], [-1.407, 6.143, 8.875], [-7.034, 6.143, 8.875], [1.407, 6.143, 8.875], [-5.618, 10.642, 10.17], [-5.623, 4.523, 10.176], [-0.002, 4.505, 10.164], [-2.819, 4.512, 10.172], [-7.025, 5.662, 10.709], [-4.222, 5.669, 10.713], [1.408, 5.644, 10.693], [-1.409, 5.643, 10.7], [-5.62, 8.715, 10.684], [-2.81, 8.724, 10.701], [0.0, 2.576, 10.678], [-2.818, 2.582, 10.682], [-5.625, 6.81, 11.225], [-2.803, 6.797, 11.228], [-0.004, 0.66, 11.218], [-0.003, 6.78, 11.212], [-7.008, 5.181, 12.544], [-4.218, 5.219, 12.553], [1.404, 5.134, 12.502], [-1.412, 5.142, 12.527], [-5.627, 6.338, 13.138], [-2.781, 6.327, 13.077], [-0.005, 0.136, 13.064], [-0.001, 6.278, 13.049], [-4.211, 9.375, 13.045], [-4.2, 3.286, 12.998], [1.389, 3.217, 13.002], [-1.412, 3.187, 13.0], [-4.158, 7.45, 13.585], [-1.347, 7.486, 13.523], [-7.109, 7.439, 13.579], [-1.43, 1.232, 13.538], [-1.065, 8.093, 15.485], [1.534, 11.68, 15.54], [1.302, 9.164, 15.597], [-3.148, 9.662, 15.491], [-0.637, 13.222, 15.493], [-0.797, 10.662, 15.468], [-5.267, 11.184, 15.402], [-2.687, 14.802, 15.591], [-2.916, 12.169, 15.589], [-7.354, 12.754, 15.421], [-4.813, 16.302, 15.496], [-4.964, 13.732, 15.532], [-0.188, 9.313, 17.715], [-0.408, 6.769, 17.734], [2.162, 10.346, 17.755], [-2.285, 10.849, 17.756], [-2.531, 8.306, 17.743], [0.047, 11.885, 17.684], [-4.406, 12.378, 17.757], [-4.628, 9.841, 17.753], [-2.067, 13.414, 17.771], [-6.493, 13.912, 17.732], [-6.744, 11.377, 17.695], [-4.166, 14.951, 17.751], [0.688, 10.529, 19.96], [0.453, 7.977, 19.96], [0.219, 5.424, 19.96], [-1.422, 12.061, 19.96], [-1.657, 9.508, 19.96], [-1.892, 6.956, 19.96], [-3.533, 13.592, 19.96], [-3.767, 11.04, 19.96], [-4.002, 8.487, 19.96], [-5.643, 15.124, 19.96], [-5.878, 12.571, 19.96], [-6.112, 10.019, 19.96], [-1.032, 8.147, 22.147], [1.548, 11.721, 22.147], [1.313, 9.168, 22.147], [-3.142, 9.678, 22.147], [-0.563, 13.252, 22.147], [-0.797, 10.7, 22.147], [-5.252, 11.21, 22.147], [-2.673, 14.784, 22.147], [-2.908, 12.231, 22.147], [-7.363, 12.742, 22.147], [-4.783, 16.315, 22.147], [-5.018, 13.763, 22.147]]}, "run_times": ["search of a film's placings with PET-MAD (112 atoms): 47 s on 16 vCPUs (Intel Xeon).", "r²SCAN+rVV10 relaxation of a slab, 5 runs (48 to 112 atoms): 22 to 296 s each on 16 vCPUs (AMD EPYC)."]}